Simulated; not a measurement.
{"formula": "KMgCo2Cl8", "space_group": "P-1", "property": "refractive index and optical absorption", "method": {"name": "r²SCAN+U+rVV10 by independent particles, moved to HSE06's gap, without excitons, local fields, phonons or spin–orbit coupling", "program": "dft", "known_error": "We have no test on magnets, and in our tests on 54 other crystals with direct gaps over 1.2 eV, it missed the refractive index measured below the gap by 3% on average."}, "notes": ["HSE06 can hold up moments and open a false gap in a compound that is really a metal, as many with one d electron or a mixed valence are.", "The onsets share the error of HSE06's gap. In our tests on 44 magnetic insulators of 3d metals, HSE06 missed the measured gap, mostly an edge of absorption, by 0.7 eV on average, and was usually too wide.", "The remaining notes are on the crystal's structure and ground state.", "In our tests on five chlorides and bromides, the gap in r²SCAN with a U was up to 1.5 eV too narrow.", "r²SCAN+U+rVV10 can choose the wrong magnetic order, or give one to a crystal that really has none."], "caution": "Some of these results are doubtful; see the notes after them.", "structure": {"cell": {"a": 6.132, "b": 6.229, "c": 9.269, "alpha": 72.05, "beta": 73.11, "gamma": 60.58}, "sites": [["K", "1a", 0, 0, 0], ["Mg", "1h", 0.5, 0.5, 0.5], ["Co", "2i", 0.247, 0.2388, 0.2608], ["Cl", "2i", 0.1284, 0.7749, 0.6703], ["Cl", "2i", 0.2161, 0.5737, 0.3256], ["Cl", "2i", 0.3436, 0.2962, 0.0073], ["Cl", "2i", 0.4332, 0.1291, 0.6586]], "relaxed_in": "r²SCAN+U+rVV10 (U = 2.3 eV on Co)", "starting_structure": "a calculated one from the Alexandria database"}, "values": {"refractive_index_at_long_wavelengths": 3.16, "electronic_permittivity": 9.99, "refractive_index_at_589_nm": 1.66, "refractive_index_at_589_nm_by_polarisation": {"at 35° from c": 1.44, "at 10° from a": 1.68, "at 41° from b": 1.85}, "birefringence_at_long_wavelengths": 2.304, "birefringence_at_589_nm": 0.402, "abbe_number": null, "onset_of_direct_absorption_at_1_per_μm_eV": 0.44, "onset_above_band_gap_eV": 0.04, "onset_of_direct_absorption_at_10_per_μm_eV": 0.49, "direct_absorption_at_589_nm_per_μm": 4.6, "efficiency_of_an_ideal_solar_cell_0.5_μm_thick_by_direct_absorption_percent": 9.3}, "ground_state": {"method": "r²SCAN+U+rVV10", "program": "dft", "energy_above_hull_meV_per_atom": 101, "magnetic_order": "antiferromagnetic", "kind_of_order_is_decided_in_this_method": false}, "notes_on_the_results": {"notes": ["Every transition is moved up by 0.27 eV, which makes the least direct gap 0.44 eV, as in HSE06. The band gap in HSE06 is 0.41 eV, and without phonons nothing is absorbed between the two.", "The transition across r²SCAN+U+rVV10's least direct gap is weak: its Kane energy 2|p|²/m is 0.05 eV, as a mean over polarisations. No transition at that point up to 3.0 eV higher has a mean Kane energy of 1 eV. But absorption is strong just above that gap, so the transition across the least direct gap doesn't describe the edge.", "The polarisations' onsets lie close together: their spread, from where one reaches 1 per μm to where all do, is 0.05 eV.", "Up to 7 eV, the mean ε₂, smoothed by 0.1 eV, has peaks of 18 at 0.5 eV, 0.52 at 2.1 eV, 1.0 at 4.5 eV and 0.76 at 5.5 eV.", "Light of 589 nm lies above the direct gap, so the index there is the real part of a complex one, which we haven't tested and which can change fast with the wavelength. The mean index rises by 0.1329 from 656 to 486 nm, for an Abbe number of 4.9, which doesn't count, since the crystal absorbs at or near those wavelengths.", "Sunlight (AM1.5G) offers 66.9 mA/cm² above the band gap of 0.41 eV, of which a film 500 nm thick on a mirror, with no reflection at its front, absorbs 62.8. With only the radiative loss of a perfect absorber with that gap, a film's efficiency would be 9.3%. That is as uncertain as the absorption near the edge.", "The shift exceeds the gap that it corrects, so the strength of the absorption near the edge is uncertain. Where that absorption is strong, the index is uncertain too, even at long wavelengths. In a magnet one shift for all transitions is crude, and those within an ion's own shell, which colour many such crystals, are missing.", "The remaining notes are on the crystal's structure and ground state.", "The crystal's relaxation began in space group R-3 with 12 atoms in the primitive cell, and didn't keep that symmetry.", "The magnetic order is undecided, since the lowest states are too close to rank with confidence."]}, "run_times": {"this_property": ["HSE06 single point with band energies, 3 runs (24 atoms, 18 k-points, bands at 7 k-points, spin-polarised): 40 to 41 s each on 32 vCPUs (AMD EPYC), summing to 2.0 min.", "PBEsol+U single point, 2 runs (24 atoms, 6 k-points, spin-polarised): 7 to 8 s each on 4 vCPUs (AMD EPYC).", "PBEsol+U search for the lowest filling of the orbitals (24 atoms, 6 k-points, spin-polarised, light settings): 35 s on 4 vCPUs (AMD EPYC).", "r²SCAN+U+rVV10 single point with independent-particle optics (24 atoms, 200 k-points, 100-point k-mesh for the optics, 235 bands, k·p interpolation between the k-points, spin-polarised): 2.4 min on 16 vCPUs (AMD EPYC).", "r²SCAN+U+rVV10 single point with independent-particle optics (24 atoms, 200 k-points, 1 k-point for the optics, 50 empty bands, spin-polarised): 2.1 min on 16 vCPUs (AMD EPYC).", "Together these used 2.3 vCPU-hours."]}}